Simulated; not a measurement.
{"formula": "Nb6CoAs2", "space_group": "P-62m", "property": "relaxed structure and formation energy", "method": {"name": "r²SCAN", "program": "dft", "known_error": "On compounds other than oxides and halides in our tests, it missed measured formation enthalpies by 0.06 eV per atom and volumes by 1.6% on average. Its competing phases and elements may have used any of our builds. Put on one zero, their energies agreed within 0.13 meV per atom in nine of ten, but about one magnetic run in fifty ended in another state."}, "notes": ["A learned potential took the relaxation's first steps, and DFT finished it. No distortion of lower symmetry was looked for, except any that an order of spins or orbitals brings, so the crystal may be unstable against one.", "The hull is built from a list of measured and predicted phases of these elements, in the same method. Most of those were relaxed by a learned potential and then loosely by DFT, which in a few left the potential's cell as it was.", "In our tests the cohesive energies of 22 transition metals missed by 0.4 eV per atom on average, and a compound carries its elements' errors in proportion.", "The states at the Fermi level are averaged over about 0.1 eV.", "A label such as Nb1 counts that element's sites, in the structure's order.", "The formation energy is relative to bcc Nb, ferromagnetic fcc Co (lower in r²SCAN than its usual form) and black As (not its usual form).", "Our list of phases has no other structure of this formula, so none was compared.", "r²SCAN puts the magnetic metals Cr, Fe and Co too low in energy beside many of their compounds, so one that has been made can seem unstable, most of all where that element is among its competing phases. In our tests, the formation energies of CoSb, Co₂P, Zr₂Co, HfCo₂, FeGe, FeSi and Cr₃Si lay about 0.1 to 0.2 eV per atom above measured ones, but those of Pt's alloys with Cr or Fe (CrPt₃, FePt, FePt₃ and Fe₃Pt) lay about as far below."], "values": {"formation_energy_eV_per_atom": -0.419, "energy_above_hull_meV_per_atom": 48, "cohesive_energy_eV_per_atom": 5.87, "band_gap_eV": 0.0, "states_at_fermi_level_per_eV_per_atom": 0.83, "unenhanced_sommerfeld_coefficient_mJ_per_K2_per_mol_of_atoms": 1.95, "density_g_per_cm3": 8.55, "volume_Å3_per_atom": 16.53, "magnetic_order": "none", "dimensions_of_bonding": 3, "is_polar": false, "nearest_neighbours_Å": {"Nb–Co": 2.46, "Nb–As": 2.7}, "neighbours": {"Nb1": "4 As at 2.74 Å, 1 Co at 2.89 Å and 8 Nb (2 at 2.97, 4 at 3.06 and 2 at 3.47 Å)", "Nb2": "2 Co at 2.46 Å, 2 As at 2.70 Å and 10 Nb (8 at 2.97 to 3.06 and 2 at 3.47 Å)", "Co": "9 Nb (6 at 2.46 and 3 at 2.89 Å)", "As": "9 Nb (3 at 2.70 and 6 at 2.74 Å)"}, "shortest_distances_of_other_pairs_Å": {"Co–Co": 3.47}, "lowest_mixture_of_other_formulas": [{"formula": "Nb3As", "space_group": "P4_2/n", "share_of_atoms": 0.444, "formation_energy_eV_per_atom": -0.508, "structure_is_from": "the Materials Project"}, {"formula": "Nb2As", "space_group": "Pnnm", "share_of_atoms": 0.333, "formation_energy_eV_per_atom": -0.64, "structure_is_by_analogy": true}, {"formula": "NbCo", "space_group": "Pm-3m", "share_of_atoms": 0.222, "formation_energy_eV_per_atom": -0.127, "structure_is_from": "the Materials Project"}], "energy_above_that_mixture_meV_per_atom": 48}, "structure": {"cell": {"a": 7.039, "c": 3.468}, "sites": [["Nb", "3f", 0.4111, 0, 0], ["Nb", "3g", 0.7529, 0, 0.5], ["Co", "1a", 0, 0, 0], ["As", "2d", "1/3", "2/3", 0.5]], "relaxed_in": "r²SCAN", "before_relaxation": {"source": "a calculated one from the Alexandria database", "space_group": "P-62m", "cell": {"a": 7.084, "c": 3.486}, "sites": [["Nb", "3f", 0.4094, 0, 0], ["Nb", "3g", 0.7524, 0, 0.5], ["Co", "1a", 0, 0, 0], ["As", "2d", "1/3", "2/3", 0.5]]}}, "notes_on_the_results": {"notes": ["Through its 4 As, Nb1 shares edges with 8 Nb, and corners with 16 Nb (Nb–As–Nb 68 to 141°). Through its 2 As, Nb2 shares edges with 2 Nb, and corners with 12 Nb (Nb–As–Nb 68 to 141°). That count leaves out Co.", "No lower state came from starting with parallel or opposed spins."]}, "run_times": {"relaxation_and_ground_state": ["The learned potential PET-OMat, first guess at the structure, which DFT may not use (9 atoms): 8 s on 4 vCPUs (Intel Xeon).", "r²SCAN single point, 8 runs: from 9 s (9 atoms, 250 k-points, light settings) to 60 s (18 atoms, 5×5×5 k-mesh, spin-polarised, light settings) on 4 vCPUs (AMD EPYC), summing to 3.2 min.", "r²SCAN single point, 2 runs (18 atoms, 180 k-points, spin-polarised, light settings): 37 to 41 s each on 16 vCPUs (AMD EPYC).", "r²SCAN relaxation (9 atoms, 297 k-points, 6 steps): 27 s on 4 vCPUs (AMD EPYC).", "r²SCAN single point with band energies (9 atoms, 396 k-points, bands at 158 k-points): 13 s on 16 vCPUs (AMD EPYC).", "Together these used 40 vCPU-minutes."]}}